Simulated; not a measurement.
{"formula": "TlTmTe2", "space_group": "R-3m", "property": "dielectric response", "method": {"name": "r²SCAN perturbation theory for the field, and r²SCAN+rVV10 finite displacements for the vibrations, at 0 K", "program": "our DFT code", "known_error": "In our tests against measurements, in r²SCAN, electronic permittivities of main-group and closed-shell compounds were typically 4% too high (65 crystals), and static ones from 20 to 40 were 16% off (20, mostly measured at room temperature), but no tested crystal had 4f in the core without being an oxide."}, "notes": ["In our tests on crystals that have gaps under 1.5 eV and no Pb or Bi, the electronic permittivity was up to 40% off.", "The indices and the reflectance, at normal incidence, hold well below the gap and above the vibrations, and the polarisability is by Clausius and Mossotti's relation. A single permittivity is a mean over directions, and the single index and the reflectance follow from the mean electronic permittivity. The principal indices are listed lowest first, and the birefringence is their spread.", "Tensors have x along a and y in the plane of a and b, and a Born tensor is that of the atom at its site's listed position, with a row for each direction of the field.", "The listed frequencies are harmonic, at Γ and transverse, with each degenerate set given once. Stability away from Γ wasn't calculated.", "The values leave out spin–orbit coupling.", "The remaining notes are on the crystal's structure and ground state.", "Tm is calculated as trivalent, with its 4f electrons held in the core, so their moment and levels are left out. Its PAW file is pslibrary's, regenerated with an added f projector that was set by agreement with VASP.", "Tm's empty 4f level may really lie below the conduction band, and narrow the gap.", "Without spin–orbit coupling, a narrow gap in r²SCAN+rVV10 of a compound of Sb, Te, Hg or Tl can be too wide as well as too narrow.", "With spin–orbit coupling a gap in r²SCAN+rVV10 is usually too narrow, so it needn't be nearer the real one than the gap without.", "The ground state's values with spin–orbit coupling are our DFT code's without it, plus the changes that VASP finds in r²SCAN, since our DFT code can't add it with our PAW files that hold 4f electrons in the core."], "caution": "The crystal's structure or ground state is in some doubt; see the notes after the results.", "structure": {"cell": {"a": 4.355, "c": 24.28}, "sites": [["Tl", "3a", 0, 0, 0], ["Tm", "3b", 0, 0, 0.5], ["Te", "6c", 0, 0, 0.2373]], "relaxed_in": "r²SCAN+rVV10", "starting_structure": "a calculated one from the Materials Project"}, "values": {"static_permittivity": 20.3, "electronic_permittivity": 8.95, "ionic_permittivity": 11.4, "refractive_index": 2.99, "principal_refractive_indices": [2.951, 2.951, 3.07], "birefringence": 0.118, "reflectance_below_the_gap": 0.249, "electronic_polarisability_Å3_per_formula_unit": 23.0, "static_permittivity_tensor": [[19.2, 0, 0], [0, 19.2, 0], [0, 0, 22.7]], "electronic_permittivity_tensor": [[8.71, 0, 0], [0, 8.71, 0], [0, 0, 9.42]], "born_charges_e": [{"site": "Tl", "mean": 2.27, "tensor": [[1.76, 0, 0], [0, 1.76, 0], [0, 0, 3.29]]}, {"site": "Tm", "mean": 3.71, "tensor": [[4.23, 0, 0], [0, 4.23, 0], [0, 0, 2.66]]}, {"site": "Te", "mean": -2.99, "tensor": [[-2.99, 0, 0], [0, -2.99, 0], [0, 0, -2.97]]}], "infrared_active_frequencies_cm-1": [44, 63, 107, 142], "permittivity_that_each_adds": [1.56, 3.71, 5.41, 0.7], "other_optical_frequencies_cm-1": [98, 122], "highest_polar_longitudinal_frequency_cm-1": 161}, "ground_state": {"method": "r²SCAN+rVV10", "program": "our DFT code", "energy_above_hull_meV_per_atom": 0, "magnetic_order_without_4f_moments": "none"}, "notes_on_the_results": {"notes": ["Of the 11.4 that the ions add to the mean permittivity, 5.41 comes from the vibration at 107 cm⁻¹ (kinetic energy 55% Tm and 44% Te), 3.71 from that at 63 cm⁻¹ (65% Tl and 30% Te) and 1.56 from that at 44 cm⁻¹ (67% Tl, 18% Tm and 15% Te). The polar vibrations' mean frequency, weighted by what each adds and taken over inverse squares, is 71 cm⁻¹.", "The lowest optical vibration's kinetic energy is 67% Tl, 18% Tm and 15% Te, and the highest one's 68% Tm and 30% Te.", "The structure's symmetry forbids piezoelectricity.", "The remaining notes are on the crystal's structure and ground state.", "The ground state's band edges weren't searched for again with spin–orbit coupling, so its gap with that may be too wide."]}, "run_times": {"this_property": ["Our DFT code, r²SCAN+rVV10 finite-difference Γ-point phonons with their ground state (4 atoms, 108 k-points): 51 s on 16 vCPUs (AMD EPYC).", "Our DFT code, r²SCAN DFPT permittivity and Born charges with their ground state (4 atoms, 108 k-points, 864-point k-mesh for the field's response in a reduced basis, 1,176-point k-mesh for the sum of the electric susceptibility): 1.9 min on 4 vCPUs (AMD EPYC).", "Together these used 21 vCPU-minutes."]}}